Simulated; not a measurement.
{"formula": "Ti2SnC", "space_group": "P6_3/mmc", "property": "relaxed structure and ground state", "method": {"name": "revPBE", "program": "dft", "in_general": "The crystal is relaxed with density functional theory in a plane-wave PAW code, using revPBE, a GGA functional, with spin. DFT starts from a learned potential's guess (PET-MAD or PET-OMat) where that lies near the starting structure, and from the starting structure too where the guess goes far. A few collinear magnetic orders are tried wherever a moment survives, and the relaxation keeps the starting symmetry unless such an order lowers it. All this is at 0 K, for perfectly ordered crystals, without zero-point energy, spin–orbit coupling, a Hubbard U or long-range dispersion forces."}, "values": {"volume_Å3_per_atom": 15.3, "density_g_per_cm3": 6.14, "formation_energy_eV_per_atom": -0.697, "band_gap_eV": 0.0, "magnetic_order": "none"}, "structure": {"cell": {"a": 3.19, "c": 13.888}, "sites": [["Ti", "4f", "1/3", "2/3", 0.5802], ["Sn", "2c", "1/3", "2/3", 0.25], ["C", "2a", 0, 0, 0]], "relaxed_in": "revPBE", "starting_structure": "a calculated one from the Materials Project", "before_relaxation": {"space_group": "P6_3/mmc", "cell": {"a": 3.17, "c": 13.695}, "sites": [["Ti", "4f", "1/3", "2/3", 0.5813], ["Sn", "2c", "1/3", "2/3", 0.25], ["C", "2a", 0, 0, 0]]}}, "notes_on_the_results": {"notes": ["Relaxed Ti₂SnC: space group P6_3/mmc, 8 atoms in the primitive cell, 15.30 Å³ per atom, 6.14 g/cm³", "Neighbours: Ti has 3 C at 2.15 Å, 9 Ti (3 at 2.89 and 6 at 3.19 Å) and 3 Sn at 2.99 Å. Sn has 6 Ti at 2.99 Å and 6 Sn at 3.19 Å [anticuboctahedron]. C has 6 Ti at 2.15 Å [CTi₆ octahedron, angles 84 to 96°].", "Formation energy: −0.697 eV per atom, from hcp Ti (space group P6_3/mmc), grey Sn (space group Fd-3m) and graphite (space group P6_3/mmc).", "Magnetism: no moments. No lower state came from starting with parallel spins.", "Band gap (revPBE): none, so it is a metal. The density of states at the Fermi level, averaged over about 0.1 eV, is 0.47 per eV per atom."]}, "run_times": {"this_calculation": ["revPBE single point, 5 runs (8 atoms): from 6 s (363 k-points, spin-polarised, light settings) to 14 s (1,024 k-points) on 4 vCPUs, summing to 45 s.", "revPBE relaxation, 2 runs (8 atoms): 10 s (432 k-points, 6 steps) and 15 s (1,024 k-points, 4 steps) on 4 vCPUs (Intel Xeon).", "revPBE single point with band energies (8 atoms, 432 k-points, bands at 164 k-points): 11 s on 4 vCPUs (Intel Xeon).", "Together these used 5.4 vCPU-minutes."]}}